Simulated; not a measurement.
{"formula": "Ta10Ga6N", "space_group": "P-31m", "property": "optical response and colour of a metal", "method": {"name": "r²SCAN", "program": "dft", "known_error": "In our tests on 21 metals, its reflectance near 633 nm missed the measured one by 4 percentage points in the median, but by 19 to 28 in copper, TiN and AuAl₂, and in an earlier test by 38 in VN."}, "notes": ["The spectrum is that of independent particles, without local fields or spin–orbit coupling. The free electrons' damping isn't calculated, but taken as 0.1 eV. The transitions between bands are smeared by 0.1 eV, and their lifetimes, which would smooth peaks and dips, are left out.", "A reflectance is a flat surface's at normal incidence, and the colour is that of its mirror reflection in daylight. They and ε are means over polarisations. The film is free-standing and has that mean ε, and the sunlight is AM1.5G. The sphere is far smaller than the wavelength, and a value for a range is a mean over photon energy. The dip is the lowest clear local minimum from 390 to 750 nm, and its place is only rough.", "The lowest plasmon is taken as the first energy at which ε₁ rises through zero with an ε₂ under 2, or under 5 if that zero is sharp. The strongest peak of energy loss can lie far higher. Over 8 eV ε₁ often grazes zero, so the plasmon can be many eV wide, and another zero could have counted. Its energy hasn't been tested against measurement."], "values": {"unscreened_plasma_energy_of_free_electrons_eV": 2.89, "least_unscreened_plasma_energy_over_polarisations_eV": 1.92, "polarisation_of_plasmon_and_onset": "along c", "lowest_plasmon_eV": 20.27, "interband_onset_eV": null, "reflectance_percent": {"450 nm": 51, "550 nm": 56, "633 nm": 53, "650 nm": 52}, "permittivity_at_633_nm": {"ε1": 9.4, "ε2": 24}, "dip_in_reflectance": {"wavelength_nm": 740, "reflectance_percent": 51}, "interband_ε2": {"0.5 eV": 53, "0.75 eV": 39, "1 eV": 33, "1.25 eV": 28, "1.5 eV": 23, "2 eV": 25, "3 eV": 16, "5 eV": 10}, "colour_CIELAB": {"L*": 79, "a*": -2, "b*": 3, "C*": 4}, "sunlight_absorbed_by_an_opaque_piece_percent": 45, "daylight_through_a_10_nm_film_percent": 18, "width_of_hyperbolic_range_eV": 0.0, "absorption_of_a_small_sphere_in_water_um2_per_um3": {"400 to 700 nm": 12, "700 to 1350 nm": 4.6}, "mean_interband_ε2_from_800_to_2500_nm": 34}, "structure": {"cell": {"a": 7.675, "c": 5.238}, "sites": [["Ta", "2c", "1/3", "2/3", 0], ["Ta", "2d", "1/3", "2/3", 0.5], ["Ta", "6k", 0.2348, 0, 0.249], ["Ga", "6k", 0.4025, 0, 0.7455], ["N", "1a", 0, 0, 0]], "relaxed_in": "r²SCAN", "starting_structure": "a guess, made by putting other elements into another crystal's structure, and relaxing or resizing it with learned potentials"}, "ground_state": {"method": "r²SCAN", "program": "dft", "energy_above_hull_meV_per_atom": 0, "magnetic_order": "none"}, "notes_on_the_results": {"notes": ["The free electrons' plasma energy is 2.89 eV (1.9 across c and 4.2 along c). The plasmon is given for light polarised along c, where the crystal conducts best. That polarisation's ε₁ first rises through zero at 0.98 eV, but with an ε₂ of 35 that is too damped to count as a plasmon. The lowest zero that is sharp, or has little loss, is the plasmon at 20.27 eV.", "For light polarised along c, the ε₂ of the transitions between bands is already over 1 at 0.3 eV, the lowest energy that is looked at, so no onset is given. A clear window, in which it stays under 1 just above the plasmon, is looked for only where the plasmon lies under 5 eV.", "At 633 nm, depending on the polarisation, it reflects 50% across c and 58% along c, a contrast of 7 points by the unrounded values.", "The absorption of a small sphere of it in water has no strong, clear peak between 0.5 and 5 eV, but rises to 42 μm² per μm³ by 5 eV. The sphere's plasmon needs ε₁ near −3.5 and a small ε₂.", "From 4.43 eV to 5.24 eV, ε₁ is negative for one polarisation and positive for another, and that is the widest of several such stretches. But to count as hyperbolic it has to be larger in size than ε₂ in both, and no such range is 0.05 eV wide. Within that stretch it comes nearest at 4.80 eV, where ε is 2.1 + 10i across c and −0.53 + 11i along c."]}, "run_times": {"this_property": ["r²SCAN single point with independent-particle optics (17 atoms, 324 k-points, 131 empty bands): 1.7 h on 16 vCPUs (AMD EPYC)."]}}